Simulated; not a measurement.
{"formula": "BaScO2F", "space_group": "P4/mmm", "property": "effective masses", "method": {"name": "r²SCAN without spin–orbit coupling or phonons, as the bare bands' conductivity masses, averaged over each edge's carriers at 300 K", "program": "The DFT code and BoltzTraP2 26.3.1", "known_error": "In our tests against HSE06 with spin–orbit coupling, r²SCAN's mean masses were 8% off for the electrons of 12 semiconductors and 13% off for the holes of nine, which were mostly too light."}, "notes": ["A carrier's mass is the harmonic mean over directions.", "The distance to the next band is the least at one k-point, among the states within 0.1 eV of the edge.", "The remaining notes are on the crystal's structure and ground state.", "The gap in r²SCAN is typically 20 to 30% too narrow, by our tests."], "values": {"electron_mass_mₑ": 0.91, "electron_masses_by_direction_mₑ": {"in the ab plane": 0.97, "along c": 0.8}, "electron_density_of_states_mass_mₑ": 1.8, "effective_density_of_conduction_states_at_300_K_per_cm3": 5.9e+19, "conduction_bottom_at": "Γ", "distance_to_the_next_conduction_band_eV": 0.0, "hole_mass_mₑ": 1.5, "hole_masses_by_direction_mₑ": {"in the ab plane": 1.0, "along c": 42}, "hole_density_of_states_mass_mₑ": 2.7, "effective_density_of_valence_states_at_300_K_per_cm3": 1.1e+20, "valence_top_at": "A", "distance_to_the_next_valence_band_eV": 1.2}, "structure": {"cell": {"a": 4.164, "c": 4.161}, "sites": [["Ba", "1a", 0, 0, 0], ["Sc", "1d", 0.5, 0.5, 0.5], ["O", "2e", 0, 0.5, 0.5], ["F", "1c", 0.5, 0.5, 0]], "relaxed_in": "r²SCAN", "starting_structure": "a calculated one from the Alexandria database"}, "ground_state": {"method": "r²SCAN", "program": "dft", "energy_above_hull_meV_per_atom": 75, "magnetic_order": "none"}, "notes_on_the_results": {"notes": ["Two bands meet at the conduction bottom."]}, "run_times": {"this_property": ["r²SCAN single point with band energies, 6 runs (5 atoms, 128 k-points): from 7 s (bands at 53 k-points) to 17 s (bands at 320 k-points) on 4 vCPUs (AMD EPYC), summing to 67 s.", "BoltzTraP2, band interpolation and Boltzmann transport (5 atoms, 6 bands, 568 irreducible k-points): 42 s on 4 vCPUs (AMD EPYC).", "Together these used 7.3 vCPU-minutes."]}}